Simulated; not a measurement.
{"material": "amorphous Sn₇₅Mg₁₆Zn₉ oxide", "family": "amorphous oxide semiconductors", "design": {"base": "Sn", "second": "Zn", "second_percent": 9, "third": "Mg", "third_percent": 16, "fourth": null, "fourth_percent": 0}, "nominal_atomic_percent": {"Mg": 5.82, "O": 63.64, "Sn": 27.27, "Zn": 3.27}, "method": "One cell of this glass, which learned potentials quenched from the melt and DFT then relaxed. One cell's values scatter about the glass's. Springs kept the hot anions from pairing. So fast a quench leaves more disorder than a real glass has, and the composition may really crystallise or unmix. VASP then calculated the cells in r²SCAN+rVV10 at one k-point, without spin. A cell counts as relaxed if no force is over 0.15 eV/Å. A learned potential proposes how the ions follow a strain or a field, and directions in which it slides are pinned. That can leave one cell's modulus a fifth too high. The moduli are Voigt's averages, an upper bound. Neighbours are counted within 1.32 times the cation's usual distance to its three nearest anions, and their means are over the cations. The mean bond length averages each kind of bond's median. The formation energy is from the elements' crystals and molecules, whose runs had their own cutoff and k-meshes, with no correction. The electrons' responses are plain r²SCAN's. ε∞ is from our DFT code, by perturbation theory on a 3×3×3 mesh, with the cells as VASP had relaxed them. The ions' part of κ is VASP's, with Born charges from a finite field at one k-point. The spectrum is VASP's, of independent electrons on a 3×3×3 mesh, with the empty bands raised by HSE06's shift. Tauc's line is fitted where α is 30,000 to 200,000 per cm, and no gap is given where it ends well below the cells' lowest transitions. The index is at 633 nm, from our DFT code's ε∞, with that spectrum's dispersion.", "check_against_measurements": {"summary": "Against measurements on dense films and bulk glasses of oxides and oxynitrides, this method's mean error, and its root-mean-square error in a change, were: density 1% low and 5% (45 cases); Young's modulus 18% low and 21% (29 cases); index 1% high and 3% (34 cases); dielectric constant κ 3% low and 37% (76 cases); Tauc gap 13% low and 23% (31 cases, and 1 with no value). Over amorphous materials of all sorts, they were 1% high and 2% for 50 bond lengths, and 1% high and 13% for 53 coordination numbers. No formation energy or thermal conductivity was compared. Those cases had ε∞ from VASP's finite field at one k-point, so the index and κ with our DFT code's ε∞ haven't been compared with measurements.", "properties": {"density": {"bar": "met", "least_change_taken_as_resolved": "12%"}, "Young's modulus": {"bar": "missed, with an error in a change of 21% (23% among films), against a bar of 11% and 64% for predicting no change", "least_change_taken_as_resolved": "26%"}, "refractive index": {"bar": "missed, with an error in a change of 4.1% among films, against a bar of 3.5% and 19% for predicting no change", "least_change_taken_as_resolved": "7%"}, "dielectric constant κ": {"bar": "missed, with an error in a change of 37% (45% among films), against a bar of 15% and 90% for predicting no change", "least_change_taken_as_resolved": "57%"}, "mean bond length": {"bar": "missed, with an error in a change of 2.7% among films, against a bar of 2% and 22% for predicting no change", "least_change_taken_as_resolved": "4%"}, "mean coordination number": {"bar": "missed, with an error in a change of 13% (15% among films), against a bar of 10% and 69% for predicting no change", "least_change_taken_as_resolved": "17%"}}}, "atoms_in_the_cell": {"Mg": 6, "O": 63, "Sn": 27, "Zn": 3}, "density_g_per_cm3": 6.139, "youngs_modulus_gpa": 123.42, "mean_coordination": 5.667, "mean_bond_length_angstrom": 2.062, "formation_energy_ev_per_atom": -1.875, "static_dielectric_constant": 15.488, "refractive_index": 2.088, "tauc_gap_ev": 2.294, "bulk_modulus_gpa": 119.595, "shear_modulus_gpa": 46.468, "electronic_dielectric_constant": 4.145, "hse06_gap_between_levels_at_gamma_ev": 2.149, "failures": [], "structure_from_the_learned_potential": {"cubic_cell_side_angstrom": 10.744, "positions_angstrom": {"Mg": [[1.93, 0.916, 4.993], [0.952, 6.173, 9.436], [8.166, 9.013, 1.831], [3.683, 3.611, 4.502], [1.773, 2.535, 2.623], [7.677, 6.537, 3.439]], "O": [[3.636, 7.114, 3.301], [2.984, 2.88, 6.265], [0.164, 3.938, 2.535], [8.32, 8.795, 5.529], [6.685, 5.829, 10.121], [3.488, 0.321, 6.289], [8.882, 2.18, 2.868], [8.679, 3.942, 10.559], [5.691, 3.121, 7.134], [5.472, 0.551, 8.395], [5.443, 5.82, 7.068], [2.937, 9.93, 8.707], [8.924, 10.255, 3.43], [5.754, 2.993, 1.836], [9.24, 7.648, 3.062], [5.584, 4.04, 4.372], [1.781, 4.78, 0.277], [10.248, 9.345, 1.264], [0.388, 8.192, 9.626], [7.792, 4.518, 7.664], [3.218, 7.856, 6.33], [1.965, 7.549, 1.08], [0.273, 1.876, 0.91], [2.885, 2.166, 9.031], [4.466, 8.301, 0.35], [4.323, 5.169, 0.741], [0.832, 0.674, 3.126], [8.3, 7.26, 7.964], [10.208, 6.08, 0.487], [1.078, 6.259, 3.164], [8.097, 3.328, 5.029], [2.803, 7.007, 9.087], [10.403, 4.863, 5.574], [2.679, 5.387, 5.511], [0.882, 2.68, 4.784], [6.242, 6.774, 2.051], [7.922, 0.722, 5.995], [3.889, 10.032, 2.627], [1.623, 5.119, 7.844], [2.902, 4.135, 2.871], [3.018, 2.088, 0.912], [5.766, 3.071, 10.048], [8.214, 1.803, 8.69], [5.83, 9.435, 5.971], [10.288, 2.613, 7.111], [8.459, 9.95, 8.323], [1.19, 8.832, 3.781], [6.61, 9.033, 3.1], [10.688, 0.291, 9.002], [5.605, 8.413, 8.366], [5.676, 0.392, 0.66], [9.978, 5.497, 8.507], [6.152, 1.064, 3.622], [8.065, 8.219, 10.669], [7.739, 4.685, 2.568], [8.495, 0.197, 0.431], [0.385, 3.138, 9.572], [0.084, 10.634, 5.932], [4.017, 4.604, 8.805], [0.114, 7.514, 5.823], [7.838, 6.095, 5.344], [1.918, 10.336, 0.397], [3.347, 1.726, 3.654]], "Sn": [[4.193, 1.815, 7.47], [6.008, 4.534, 8.676], [7.12, 10.33, 4.591], [9.428, 6.28, 6.646], [9.872, 0.641, 2.002], [9.468, 0.699, 7.245], [9.898, 3.468, 4.154], [6.705, 1.195, 9.924], [6.27, 4.919, 1.193], [4.903, 8.333, 2.305], [10.525, 3.985, 0.626], [4.573, 1.188, 2.151], [1.224, 3.82, 6.448], [7.004, 2.876, 3.374], [6.67, 4.549, 5.917], [10.147, 9.145, 4.738], [4.179, 9.454, 7.264], [2.515, 8.662, 10.148], [2.72, 5.783, 1.934], [7.244, 8.751, 7.261], [1.398, 1.227, 10.052], [3.394, 6.047, 7.42], [2.026, 7.174, 4.737], [0.071, 7.438, 1.862], [9.32, 3.511, 8.672], [3.447, 3.63, 10.446], [9.628, 9.493, 9.97]], "Zn": [[1.979, 10.076, 2.358], [6.098, 7.859, 10.178], [8.685, 6.415, 9.888]]}}, "structure_relaxed_by_dft": {"cubic_cell_side_angstrom": 10.72, "positions_angstrom": {"Mg": [[1.913, 0.895, 4.98], [0.945, 6.163, 9.404], [8.137, 9.001, 1.82], [3.671, 3.605, 4.496], [1.766, 2.526, 2.624], [7.666, 6.528, 3.433]], "O": [[3.633, 7.096, 3.309], [2.985, 2.885, 6.263], [0.167, 3.927, 2.531], [8.3, 8.777, 5.519], [6.673, 5.816, 10.091], [3.477, 0.326, 6.268], [8.861, 2.176, 2.858], [8.645, 3.914, 10.547], [5.692, 3.108, 7.112], [5.464, 0.54, 8.377], [5.438, 5.816, 7.048], [2.912, 9.914, 8.68], [8.896, 10.239, 3.418], [5.743, 2.99, 1.83], [9.225, 7.644, 3.073], [5.574, 4.037, 4.357], [1.776, 4.767, 0.28], [10.212, 9.322, 1.26], [0.386, 8.167, 9.588], [7.782, 4.504, 7.647], [3.203, 7.843, 6.32], [1.959, 7.537, 1.082], [0.27, 1.868, 0.9], [2.888, 2.158, 9.009], [4.45, 8.296, 0.352], [4.322, 5.166, 0.74], [0.826, 0.669, 3.122], [8.273, 7.241, 7.947], [10.175, 6.062, 0.488], [1.069, 6.241, 3.164], [8.084, 3.319, 5.028], [2.807, 6.984, 9.076], [10.387, 4.861, 5.558], [2.675, 5.371, 5.494], [0.886, 2.67, 4.771], [6.233, 6.757, 2.043], [7.902, 0.737, 5.973], [3.879, 10.007, 2.636], [1.624, 5.115, 7.827], [2.908, 4.116, 2.853], [3.009, 2.074, 0.907], [5.76, 3.054, 10.024], [8.195, 1.799, 8.666], [5.804, 9.409, 5.945], [10.271, 2.608, 7.091], [8.432, 9.921, 8.299], [1.201, 8.819, 3.785], [6.592, 9.015, 3.091], [10.667, 0.288, 8.977], [5.576, 8.385, 8.348], [5.675, 0.382, 0.679], [9.959, 5.481, 8.489], [6.135, 1.069, 3.622], [8.037, 8.206, 10.647], [7.742, 4.679, 2.564], [8.47, 0.202, 0.416], [0.388, 3.134, 9.543], [0.077, 10.616, 5.915], [4.012, 4.588, 8.779], [0.119, 7.506, 5.817], [7.825, 6.089, 5.332], [1.897, 10.306, 0.394], [3.332, 1.724, 3.66]], "Sn": [[4.19, 1.813, 7.45], [6.0, 4.519, 8.653], [7.099, 10.308, 4.581], [9.414, 6.272, 6.634], [9.848, 0.64, 1.996], [9.441, 0.702, 7.23], [9.88, 3.463, 4.147], [6.699, 1.173, 9.91], [6.273, 4.905, 1.184], [4.889, 8.313, 2.303], [10.497, 3.973, 0.624], [4.557, 1.186, 2.155], [1.22, 3.809, 6.438], [6.995, 2.873, 3.368], [6.659, 4.544, 5.903], [10.124, 9.128, 4.718], [4.163, 9.438, 7.244], [2.514, 8.642, 10.125], [2.717, 5.772, 1.935], [7.213, 8.724, 7.244], [1.403, 1.221, 10.025], [3.393, 6.034, 7.403], [2.018, 7.156, 4.733], [0.065, 7.417, 1.856], [9.296, 3.501, 8.654], [3.442, 3.628, 10.428], [9.608, 9.468, 9.94]], "Zn": [[1.972, 10.04, 2.348], [6.076, 7.832, 10.157], [8.662, 6.41, 9.856]]}}, "run_times": ["r²SCAN response to a field in our DFT code, 4 runs (99 atoms): 25 to 31 s each on one H100."]}